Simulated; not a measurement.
{"formula": "InICl2", "space_group": "C2/m", "property": "refractive index and optical absorption", "method": {"name": "r²SCAN+rVV10 by independent particles, moved to HSE06's gap, without excitons, local fields, phonons or spin–orbit coupling", "program": "dft", "known_error": "In our tests on 54 crystals with direct gaps over 1.2 eV, it missed the refractive index measured below the gap by 3% on average, while Abbe numbers were about a quarter too high, and absorption near the edge was often only half the measured."}, "notes": ["Local fields would lower the index and the absorption most for light polarised perpendicular to its layers. In our tests on four layered semiconductors, that index less the one within the layers was 0.2 to 0.6 too high, so a large birefringence may be half the real one, and a small one many times too small or of the wrong sign. If p, d or f levels of I form a band edge, spin–orbit coupling mixes them, which can brighten a weak or forbidden transition, though not one that parity forbids, and can shrink the spread between polarisations.", "The onsets share the error of HSE06's gap. In our tests on 31 oxides and halides of Zn, Cd, Ga, In, Ge, Sn or Sb, HSE06's gap was nearly always narrower than the measured one, by 0.55 eV on average.", "Coordinates of k are in the reciprocal axes of the conventional cell.", "The remaining notes are on the crystal's structure and ground state.", "The gap of a halide in r²SCAN+rVV10 is typically 25 to 35% too narrow, by our tests.", "With spin–orbit coupling a gap in r²SCAN+rVV10 is usually too narrow, so it needn't be nearer the real one than the gap without."], "caution": "Some of these results are doubtful; see the notes after them.", "values": {"refractive_index_at_long_wavelengths": 1.99, "electronic_permittivity": 3.97, "refractive_index_at_589_nm": 2.06, "refractive_index_at_589_nm_by_polarisation": {"at 36° from a": 1.95, "along b": 2.1, "at 48° from c": 2.13}, "birefringence_at_long_wavelengths": 0.145, "birefringence_at_589_nm": 0.183, "abbe_number": 19, "onset_of_direct_absorption_at_1_per_μm_eV": 3.72, "onset_above_band_gap_eV": 0.35, "onset_of_direct_absorption_at_10_per_μm_eV": 4.15, "direct_absorption_at_589_nm_per_μm": 0, "efficiency_of_an_ideal_solar_cell_0.5_μm_thick_by_direct_absorption_percent": 0.5}, "structure": {"cell": {"a": 6.423, "b": 12.177, "c": 6.425, "beta": 101.76}, "sites": [["In", "4g", 0, 0.1666, 0], ["I", "4i", 0.2229, 0, 0.2738], ["Cl", "8j", 0.2199, 0.3148, 0.2285]], "relaxed_in": "r²SCAN+rVV10", "starting_structure": "a calculated one from the Open Quantum Materials Database"}, "ground_state": {"method": "r²SCAN+rVV10", "program": "dft", "energy_above_hull_meV_per_atom": 2, "magnetic_order": "none"}, "notes_on_the_results": {"notes": ["Every transition is moved up by 0.66 eV, which makes the least direct gap 3.56 eV, as in HSE06. The band gap in HSE06 is 3.37 eV, and without phonons nothing is absorbed between the two.", "The transition across r²SCAN+rVV10's least direct gap, at a point near k = (0.6, 0, −0.4), is forbidden or nearly so: its Kane energy 2|p|²/m is under 0.01 eV. The first transition at that point whose mean Kane energy is 1 eV or more lies 2.31 eV higher.", "Some polarisation reaches 1 per μm at 3.65 eV, and at 3.89 eV all of them do, a spread of 0.24 eV. The first polarisation lies at 36° from a and the last along b, 90° apart.", "Up to 11 eV, the mean ε₂, smoothed by 0.1 eV, has peaks of 2.9 at 4.6 eV, 2.9 at 5.3 eV, 2.3 at 6.0 eV and 7.0 at 7.9 eV.", "Spin–orbit coupling, which is left out, narrows the least direct gap by 0.20 eV, and may move the onsets by as much."]}, "run_times": {"this_property": ["HSE06 single point with band energies (8 atoms, 36 k-points, bands at 7 k-points): 24 s on 16 vCPUs (Intel Xeon).", "r²SCAN+rVV10 single point with independent-particle optics (8 atoms, 80 k-points, 88 bands, k·p interpolation between the k-points): 73 s on 4 vCPUs (Intel Xeon).", "r²SCAN+rVV10 single point with independent-particle optics (8 atoms, 80 k-points, 1 k-point for the optics, 19 empty bands): 38 s on 4 vCPUs (Intel Xeon).", "Together these used 14 vCPU-minutes."]}}